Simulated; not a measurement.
{"formula": "RbFeMo2O8", "space_group": "P-3m1", "property": "magnetic ground state among collinear orders", "method": {"name": "r²SCAN+U (U = 2.5 eV on Fe and 2.7 eV on Mo)", "program": "dft", "known_error": "On oxides and halides with a U in our tests, it told rightly whether a magnet has a net moment or is an antiferromagnet in 158 of 184, missed measured ordered moments by 0.3 μB on average, and gave an order to 10 of 11 that really have none. Its competing phases and elements may have used one too. Put on one zero, their energies agreed within 0.13 meV per atom in nine of ten, but about one magnetic run in fifty ended in another state."}, "notes": ["The moments are spins alone, and a site's is that within a sphere whose radius is about 0.4 of its atom's shortest bond.", "A label such as O2 counts that element's sites, in the structure's order.", "In our tests on oxides, the gap in r²SCAN with a U missed measured ones by 0.5 eV on average, and was about as often too wide as too narrow.", "The nearest spins form triangles, whose three spins can't all be opposed. So a non-collinear order, which this search leaves out, may be lower."], "caution": "Some of these results are doubtful; see the notes after them.", "values": {"magnetic_order": "antiferromagnetic", "kind_of_order_is_decided_in_this_method": false, "net_moment_μB_per_formula_unit": 0.0, "site_moments_μB": {"Fe": [4.05, -4.05], "O2": [0.06, -0.06]}, "list_of_orders": [{"order": "the ground state's order (spins opposed in 2/3 of the Fe–Fe pairs at 5.71 Å and all at 7.47 Å)", "energy_meV_per_magnetic_atom": -0.5}, {"order": "spins opposed in 2/3 of the Fe–Fe pairs at 5.71 Å and none at 7.47 Å", "energy_meV_per_magnetic_atom": -0.5}, {"order": "spins opposed in none of the Fe–Fe pairs at 5.71 Å and all at 7.47 Å", "energy_meV_per_magnetic_atom": 0.0}, {"order": "parallel spins", "energy_meV_per_magnetic_atom": 0}]}, "structure": {"cell": {"a": 5.708, "c": 7.472}, "sites": [["Rb", "1a", 0, 0, 0], ["Fe", "1b", 0, 0, 0.5], ["Mo", "2d", "1/3", "2/3", 0.2673], ["O", "2d", "1/3", "2/3", 0.0368], ["O", "6i", 0.1623, 0.8377, 0.3413]], "relaxed_in": "r²SCAN+U (U = 2.5 eV on Fe and 2.7 eV on Mo)", "starting_structure": "a calculated one from the Materials Project"}, "ground_state": {"method": "r²SCAN+U", "program": "dft", "energy_above_hull_meV_per_atom": 0}, "notes_on_the_results": {"notes": ["By their coarse meshes of k-points, the list's energies can be several meV off.", "The lowest orders that were compared lie within 1 meV per magnetic atom of each other, so in this method the crystal would order only below about 10 K, if at all, unless other pairs of spins couple more strongly.", "The magnetic order is undecided, since the lowest states are too close to rank with confidence. One of them has a net moment of 5.0 μB per formula unit, and the values are for another. Spins are opposed in 2/3 of the Fe–Fe pairs at 5.71 Å and in all at 7.47 Å. The spins form alternating (011) layers, 4.1 Å apart.", "This is the lowest state found from five collinear starts. The list's distances and energies, per Fe, are from rougher runs with fewer k-points, on the structure relaxed from parallel spins. With the full k-points, and relaxed only where that promised a gain, this state lies 0.5 meV per Fe below parallel spins. Relaxing this order promised next to no gain, so its structure is the one to which the parallel start relaxed. The gap depends on the order: in r²SCAN+U and on the same k-points, another state, with a net moment of 5.0 μB per formula unit, has a gap that is 0.22 eV narrower. The list leaves out the state without moments, which lies at +3066."]}}